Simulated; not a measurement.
{"material": "amorphous SiO₂/largely crystalline HfO₂ with an oxide layer of 75% Al and 25% Sc", "family": "dipole layers between amorphous silica and largely crystalline hafnia", "design": {"dopant": "Sc", "codopant": "Al", "share": 75}, "added_cations_1e14_per_cm2": {"Al": 5.44, "Sc": 1.81}, "method": "Learned potentials made this structure. NEP89 quenched the two films, and PET-MAD relaxed them, and then, with every mass set to 25 u, melted the middle of the stack at 5000 K, held it at 3200 K for 4.5 ps, cooled it to 1400 K in 9 ps and then to 100 K, and relaxed it. r²SCAN at 500 eV (PAW, Γ point, dipole correction) then relaxed it for up to 12 steps, towards 0.12 eV/Å. Atoms tagged 0 stayed where the potentials put them, and those tagged 2 moved as one body. The undoped stacks' and crystalline oxides' values were calculated beforehand in the DFT code, with the same PAW files. A threshold shift is the vacuum step of a blank, which is the same stack with a layer of HfO₂, less this stack's.", "check_against_measurements": "This method missed its check: for six elements, differences between mean shifts were 0.32 V off, where 0.25 was allowed and predicting no change gives 0.44. That supports a large change's direction, and not its size. The other quantities are unchecked. Measured with Al alone, in other stacks: +40 mV for each 10¹⁴/cm² (Suarez-Segovia et al., IEEE Electron Device Letters), and +0.12 V for 0.56 nm of its oxide (Zheng et al., IEEE Transactions on Electron Devices, 2022). Measured with Sc alone, in other stacks: −0.05 V for a whole film of its oxide, with fixed charge taken out (Adachi et al., ECS Transactions 11(4), 157, 2007).", "limits": "There is no silicon channel, gate metal or fixed charge, and the layer was put at the interface by hand. The potentials have no explicit long-range electrostatics. PET-MAD's energies favour large dipoles more than r²SCAN's do, so it probably exaggerates differences between layers. The slab's free faces can set its gap. The melt's height is fixed by an assumed volume for each oxide, which the added thickness mostly repeats.", "note": "This is one small glass. Its step scatters from glass to glass by 0.6 to 1.2 V, depending on the layer, so only the mean of many is a prediction. A state's shares are as the DFT code divides it among the atoms, and another division would give other shares.", "zero_of_the_shifts": "The blank only adds HfO₂ to HfO₂, which should shift nothing, yet its vacuum step lies 0.26 ± 0.05 V from that of the stack with no layer, for an unknown cause. So the zero of these shifts is unsure by about that much, and those from the blank were mostly more negative than the measured ones.", "threshold_shift_of_all_cells_V": {"mean": 0.098, "standard_error": 0.076, "cells": 128, "mean_from_the_stack_with_no_layer": 0.363}, "r2SCAN": {"vacuum_step_hafnia_less_silica_eV": -3.001, "slab_gap_eV": 3.564, "highest_filled_state_shares": {"Si": 0.01, "O": 0.95, "Hf": 0.0, "Al": 0.04, "Sc": 0.0}, "lowest_empty_state_shares": {"Si": 0.0, "O": 0.4, "Hf": 0.58, "Al": 0.01, "Sc": 0.01}, "threshold_shift_V": 0.919, "largest_force_left_eV_per_angstrom": 0.092, "dopants": {"Al": {"effective_coordination_number": 4.12, "oxygen_bond_angstrom": 1.8, "share_of_its_oxygens_on_Si": 0.52, "share_of_its_oxygens_on_Hf": 0.61}, "Sc": {"effective_coordination_number": 5.09, "oxygen_bond_angstrom": 2.1, "share_of_its_oxygens_on_Si": 0.36, "share_of_its_oxygens_on_Hf": 0.64}}, "Si_O_Si_bridges": 39, "oxygens_on_one_Si": 18, "O_O_bonds": 0}, "structure_from_the_learned_potentials": {"cell_angstrom": [10.5, 10.5, 29.0], "elements": "Si Si Si O O Si O Si O O O O O Si O Si O Si O O O Si O O Si O O O O O Si Si Si O Si Si O Si O O O O Si O Si O O O O O Si Si O O O Si Si O O O Si O O Si O O O O O O O O Hf O O O Hf O O O O O O O O O O O Hf Hf O O O O Hf O Hf Hf Hf Hf Hf O O O O Hf O Hf O Hf Hf O O O O Hf O O Hf O Hf Hf Hf O O Hf Hf O Hf Hf O O O O Hf O O O O O O O O O O Al Sc O O O O O Sc Al O Al Al Al O O Al O O O", "tags": "10000010011110101010001000001111110011000001101000111111111011110110100012221221221222211111122111212121121212221121112221122111221221211122122111111111111111111111", "positions_angstrom": [[3.973, 7.739, 14.117], [4.351, 6.326, 9.036], [2.448, 8.462, 8.188], [2.838, 4.144, 6.347], [7.627, 9.33, 5.49], [5.653, 1.527, 7.937], [5.206, 0.726, 9.232], [7.677, 0.293, 6.184], [6.146, 0.677, 6.618], [0.681, 1.832, 11.503], [0.67, 6.076, 10.3], [3.798, 6.367, 10.518], [6.877, 8.669, 10.91], [7.079, 5.138, 6.29], [6.929, 7.335, 15.49], [1.261, 4.443, 6.597], [2.769, 1.085, 10.169], [0.442, 7.311, 6.538], [4.48, 9.709, 11.152], [1.574, 8.473, 6.804], [0.241, 3.421, 5.796], [9.214, 2.897, 6.112], [9.056, 10.495, 14.105], [8.537, 1.519, 5.453], [8.112, 7.9, 6.12], [5.745, 7.101, 8.878], [7.882, 7.853, 7.741], [10.353, 6.924, 7.989], [9.03, 2.926, 12.475], [3.033, 9.819, 18.187], [0.19, 7.427, 9.525], [7.379, 5.718, 15.536], [8.255, 7.794, 11.101], [2.643, 7.408, 13.314], [7.291, 6.694, 8.73], [4.309, 4.074, 7.026], [4.483, 6.652, 15.226], [3.462, 2.083, 13.712], [3.362, 9.729, 8.536], [4.557, 2.524, 7.338], [8.149, 4.062, 5.728], [8.451, 0.153, 7.602], [8.473, 1.536, 8.47], [9.576, 8.309, 10.297], [3.921, 0.012, 9.842], [7.405, 5.312, 7.882], [1.445, 8.428, 9.454], [3.285, 7.091, 8.102], [7.002, 2.208, 8.54], [9.685, 7.836, 5.685], [5.73, 9.051, 12.003], [9.712, 2.454, 11.104], [7.943, 6.458, 10.184], [9.933, 3.81, 10.241], [9.607, 8.549, 15.93], [8.465, 1.05, 15.134], [3.398, 10.393, 15.251], [8.991, 1.422, 10.034], [4.26, 0.881, 16.247], [4.376, 4.826, 8.46], [2.167, 2.282, 11.055], [2.16, 2.307, 14.636], [1.839, 10.155, 15.533], [0.776, 4.541, 9.785], [0.984, 4.418, 8.217], [6.464, 9.678, 13.277], [3.71, 0.485, 13.774], [9.368, 2.627, 7.71], [8.554, 7.671, 12.657], [7.318, 6.586, 5.555], [1.026, 5.926, 5.96], [5.529, 4.662, 6.1], [1.414, 9.889, 19.504], [3.789, 6.358, 21.724], [6.276, 1.111, 23.483], [3.789, 9.857, 21.726], [6.615, 2.858, 19.39], [6.319, 6.358, 21.526], [1.072, 6.354, 21.547], [7.735, 4.657, 19.523], [6.276, 4.609, 23.481], [3.477, 1.104, 23.544], [5.182, 0.945, 19.717], [8.716, 8.105, 23.547], [1.031, 4.604, 23.504], [6.276, 8.114, 23.476], [9.046, 2.851, 21.732], [3.259, 2.515, 12.214], [6.616, 9.661, 19.297], [6.454, 6.242, 19.441], [4.19, 8.949, 15.204], [0.186, 3.08, 17.771], [2.433, 4.701, 19.483], [6.318, 9.865, 21.522], [2.328, 6.355, 23.127], [8.184, 5.303, 14.238], [1.434, 6.491, 19.456], [6.063, 2.397, 15.85], [10.164, 1.102, 22.027], [9.158, 1.094, 18.26], [7.569, 9.856, 23.111], [0.236, 9.858, 17.82], [1.073, 9.856, 21.546], [5.171, 4.542, 19.801], [5.381, 2.75, 17.738], [2.328, 2.853, 23.126], [0.008, 6.314, 17.983], [10.161, 4.602, 22.029], [6.105, 4.608, 15.61], [7.569, 6.355, 23.114], [2.328, 9.855, 23.127], [9.045, 9.853, 21.73], [10.445, 8.198, 19.789], [2.68, 2.792, 17.799], [6.321, 2.854, 21.524], [1.378, 2.968, 19.467], [2.418, 1.204, 19.749], [8.181, 9.839, 18.015], [7.569, 2.852, 23.113], [3.476, 8.105, 23.543], [4.907, 4.607, 22.008], [1.494, 3.435, 16.027], [9.287, 4.561, 18.179], [1.073, 2.849, 21.545], [3.792, 2.856, 21.728], [9.396, 8.116, 17.923], [3.834, 1.188, 18.24], [2.477, 8.205, 19.975], [4.906, 8.109, 22.005], [4.908, 1.107, 22.007], [5.392, 8.932, 17.694], [1.032, 8.106, 23.504], [8.715, 4.602, 23.545], [8.189, 5.708, 16.954], [10.162, 8.105, 22.029], [10.411, 4.541, 19.919], [10.407, 1.164, 19.827], [7.976, 2.599, 14.844], [1.032, 1.106, 23.504], [8.718, 1.101, 23.546], [7.618, 1.079, 19.628], [9.046, 6.354, 21.735], [3.475, 4.606, 23.542], [4.711, 2.882, 14.435], [10.429, 3.983, 15.045], [4.432, 4.845, 14.783], [8.039, 8.738, 14.164], [3.13, 4.607, 16.039], [9.739, 1.048, 16.207], [7.73, 7.768, 19.163], [5.188, 8.055, 19.931], [3.02, 6.781, 18.085], [3.861, 4.893, 18.008], [5.448, 7.614, 16.466], [8.081, 2.822, 17.834], [3.581, 6.355, 12.169], [9.038, 3.808, 13.974], [0.172, 9.972, 15.954], [2.058, 3.761, 10.405], [4.984, 7.711, 12.763], [3.824, 8.279, 18.719], [7.063, 0.656, 15.893], [4.038, 5.051, 13.14], [5.48, 6.265, 17.705]]}, "structure_after_r2SCAN": {"cell_angstrom": [10.5, 10.5, 29.0], "elements": "Si Si Si O O Si O Si O O O O O Si O Si O Si O O O Si O O Si O O O O O Si Si Si O Si Si O Si O O O O Si O Si O O O O O Si Si O O O Si Si O O O Si O O Si O O O O O O O O Hf O O O Hf O O O O O O O O O O O Hf Hf O O O O Hf O Hf Hf Hf Hf Hf O O O O Hf O Hf O Hf Hf O O O O Hf O O Hf O Hf Hf Hf O O Hf Hf O Hf Hf O O O O Hf O O O O O O O O O O Al Sc O O O O O Sc Al O Al Al Al O O Al O O O", "tags": "10000010011110101010001000001111110011000001101000111111111011110110100012221221221222211111122111212121121212221121112221122111221221211122122111111111111111111111", "positions_angstrom": [[3.752, 7.464, 14.08], [4.351, 6.326, 9.036], [2.448, 8.462, 8.188], [2.838, 4.144, 6.347], [7.627, 9.33, 5.49], [5.653, 1.527, 7.937], [5.216, 0.713, 9.239], [7.677, 0.293, 6.184], [6.146, 0.677, 6.618], [0.615, 1.757, 11.462], [0.674, 6.052, 10.3], [3.806, 6.318, 10.519], [6.826, 8.558, 11.016], [7.079, 5.138, 6.29], [6.617, 7.059, 15.562], [1.261, 4.443, 6.597], [2.792, 1.081, 10.172], [0.442, 7.311, 6.538], [4.459, 9.663, 11.168], [1.574, 8.473, 6.804], [0.241, 3.421, 5.796], [9.214, 2.897, 6.112], [8.975, 10.157, 14.32], [8.537, 1.519, 5.453], [8.112, 7.9, 6.12], [5.745, 7.101, 8.878], [7.882, 7.853, 7.741], [10.353, 6.924, 7.989], [8.94, 2.808, 12.465], [2.646, 9.473, 18.243], [0.183, 7.41, 9.533], [7.099, 5.461, 15.585], [8.223, 7.698, 11.148], [2.468, 7.054, 13.24], [7.291, 6.694, 8.73], [4.309, 4.074, 7.026], [4.206, 6.365, 15.22], [3.154, 1.795, 13.798], [3.362, 9.729, 8.536], [4.557, 2.524, 7.338], [8.149, 4.062, 5.728], [8.451, 0.153, 7.602], [8.473, 1.536, 8.47], [9.56, 8.235, 10.378], [3.934, -0.008, 9.846], [7.405, 5.312, 7.882], [1.426, 8.426, 9.448], [3.285, 7.091, 8.102], [7.002, 2.208, 8.54], [9.685, 7.836, 5.685], [5.625, 8.916, 12.061], [9.661, 2.412, 11.087], [7.921, 6.406, 10.184], [9.917, 3.791, 10.272], [9.249, 8.18, 15.981], [8.242, 0.814, 15.175], [3.004, 10.063, 15.27], [8.956, 1.388, 10.027], [3.848, 0.521, 16.297], [4.376, 4.826, 8.46], [2.104, 2.221, 11.061], [1.828, 2.02, 14.695], [1.449, 9.807, 15.549], [0.76, 4.516, 9.785], [0.984, 4.418, 8.217], [6.344, 9.494, 13.38], [3.338, 0.192, 13.805], [9.368, 2.627, 7.71], [8.476, 7.478, 12.71], [7.318, 6.586, 5.555], [1.026, 5.926, 5.96], [5.529, 4.662, 6.1], [1.017, 9.549, 19.525], [3.388, 5.988, 21.762], [5.875, 0.742, 23.521], [3.388, 9.487, 21.764], [6.261, 2.507, 19.425], [5.917, 5.988, 21.564], [0.67, 5.984, 21.585], [7.354, 4.311, 19.538], [5.874, 4.239, 23.518], [3.076, 0.734, 23.582], [4.788, 0.587, 19.755], [8.315, 7.736, 23.584], [0.63, 4.234, 23.541], [5.875, 7.744, 23.514], [8.644, 2.481, 21.77], [3.064, 2.367, 12.342], [6.221, 9.295, 19.336], [6.078, 5.892, 19.48], [3.832, 8.647, 15.21], [-0.11, 2.83, 17.782], [2.059, 4.372, 19.574], [5.917, 9.495, 21.56], [1.927, 5.985, 23.165], [7.929, 5.088, 14.294], [1.074, 6.162, 19.511], [5.829, 2.158, 15.898], [9.762, 0.733, 22.064], [8.767, 0.68, 18.302], [7.168, 9.486, 23.149], [-0.176, 9.504, 17.845], [0.672, 9.486, 21.584], [4.793, 4.182, 19.836], [5.064, 2.379, 17.766], [1.926, 2.484, 23.164], [-0.332, 5.967, 18.047], [9.759, 4.233, 22.067], [5.857, 4.318, 15.647], [7.168, 5.986, 23.151], [1.926, 9.485, 23.165], [8.644, 9.484, 21.768], [10.057, 7.851, 19.83], [2.381, 2.529, 17.864], [5.919, 2.484, 21.562], [1.014, 2.644, 19.5], [2.02, 0.869, 19.751], [7.764, 9.458, 18.033], [7.167, 2.482, 23.15], [3.075, 7.735, 23.581], [4.506, 4.238, 22.045], [1.202, 3.194, 16.066], [8.942, 4.216, 18.215], [0.672, 2.479, 21.582], [3.39, 2.486, 21.766], [9.016, 7.743, 17.952], [3.461, 0.854, 18.262], [2.095, 7.868, 20.031], [4.505, 7.739, 22.043], [4.507, 0.737, 22.044], [5.009, 8.582, 17.741], [0.631, 7.736, 23.542], [8.314, 4.232, 23.582], [7.882, 5.452, 17.02], [9.76, 7.735, 22.067], [10.005, 4.156, 19.971], [10.012, 0.799, 19.865], [7.777, 2.342, 14.808], [0.631, 0.737, 23.542], [8.317, 0.732, 23.583], [7.228, 0.714, 19.665], [8.645, 5.985, 21.772], [3.074, 4.237, 23.58], [4.405, 2.572, 14.557], [10.18, 3.81, 15.087], [4.183, 4.564, 14.794], [7.82, 8.408, 14.244], [2.87, 4.314, 16.048], [9.444, 0.813, 16.322], [7.352, 7.417, 19.244], [4.79, 7.688, 19.97], [2.653, 6.427, 18.146], [3.498, 4.545, 18.074], [5.099, 7.283, 16.506], [7.741, 2.47, 17.87], [3.469, 6.065, 12.121], [8.822, 3.621, 13.982], [-0.252, 9.668, 15.88], [2.026, 3.73, 10.463], [4.826, 7.586, 12.8], [3.431, 7.938, 18.761], [6.822, 0.419, 15.893], [4.009, 4.815, 13.121], [5.129, 5.916, 17.733]]}, "run_times": ["melt and quench of 2 cells with the learned potential PET-MAD, 64 runs (164 atoms): 2,439 to 7,395 s each on 4 vCPUs (AMD EPYC, Intel Xeon).", "r²SCAN relaxation, 128 runs (164 atoms): 96 to 941 s each on 16 vCPUs (AMD EPYC, Intel Xeon).", "HSE06 single point, 4 runs (164 atoms): 360 to 808 s each on 16 vCPUs (AMD EPYC, Intel Xeon)."]}